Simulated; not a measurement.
{"formula": "Y4Rh2Zn", "space_group": "P4/mmm", "property": "orbital make-up of the electronic states", "method": {"name": "r²SCAN, with Löwdin's projections of the states", "program": "our DFT code", "known_error": "In our tests on 61 crystals, our DFT code and VASP agreed within 0.05 eV on a centre and 1 point on a share nine times in ten, but another choice of orbitals often changes a share by 10 to 60% of itself, and typically moves a centre by 0.1 eV, or by 0.3 for an early metal's d and 0.7 for a metal's p."}, "notes": ["Our DFT code projects the states on free atoms' orbitals, made orthogonal by Löwdin's method, and our own script averages over energy, so counts and shares are approximate.", "A shell's centre is the mean energy of the middle 80% of its filled states, over all its element's atoms, and its marks are the means around their 10% and 90% points. Its count includes its share of the bonds, so a formally empty shell has one too.", "In our tests against measurement (in arXiv:1505.05245 and arXiv:2007.11150), r²SCAN put the d states of Zn and Cd 1.6 to 3.2 eV too high.", "Energies are from the Fermi level, and states are counted down to −12 eV, or −17 for Y 4d and Zn 3d. A shell may have gaps between its marks, so its centre is a mean and needn't be a level. Weight in a distant band can pull a mark far out, and the centre too.", "Densities of states are of both spins, and are converged to about 5%, except beside narrow peaks and in dips. Those at the Fermi level are averaged over about 0.1 eV, so beside a steep edge they take in its tail.", "The rest of the states lies in shells that aren't named, such as most elements' outer s, or in no orbital, as between the atoms. Most metals' empty p shells aren't projected on, so their neighbours' counts and shares take in part of that weight.", "The d shell of Y is wide enough to take in part of the neighbours' states, so its weight in the filled states and at the Fermi level can be too high."], "structure": {"cell": {"a": 4.855, "c": 6.92}, "sites": [["Y", "4i", 0, 0.5, 0.2473], ["Rh", "1a", 0, 0, 0], ["Rh", "1d", 0.5, 0.5, 0.5], ["Zn", "1b", 0, 0, 0.5]], "relaxed_in": "r²SCAN", "starting_structure": "a calculated one from the Alexandria database"}, "values": {"filled_shells": {"Y 4d": {"electrons_per_atom": 2.1, "centre_eV": -2.06, "lower_mark_eV": -3.8, "upper_mark_eV": -0.3}, "Rh 4d": {"electrons_per_atom": 8.4, "centre_eV": -2.59, "lower_mark_eV": -3.1, "upper_mark_eV": -1.9}, "Zn 3d": {"electrons_per_atom": 9.9, "centre_eV": -7.55, "lower_mark_eV": -7.6, "upper_mark_eV": -7.5}}, "states_at_the_fermi_level_per_eV_per_atom": 0.81, "mean_states_per_eV_per_atom_in_ranges_from_the_fermi_level": {"−1.5 to 0 eV": 0.53, "−0.3 to 0 eV": 0.67, "0 to 0.3 eV": 0.84, "0 to 1.5 eV": 0.96}, "shares_at_the_fermi_level_percent": {"Y 4d": 64, "Rh 4d": 11, "the rest": 25}, "states_at_the_fermi_level_per_eV_per_atom_of_its_element": {"Y 4d": 0.91, "Rh 4d": 0.3, "Zn 3d": 0.014}}, "ground_state": {"method": "r²SCAN", "program": "our DFT code", "energy_above_hull_meV_per_atom": 83, "magnetic_order": "none"}, "notes_on_the_results": {"notes": ["Within 1.5 eV of the Fermi level the density of states, per eV and atom and averaged over about 0.1 eV, is highest (1.40) at +1.30 eV. Within 1.5 eV of the Fermi level it is lowest (0.33) at the lower end of that range."]}, "run_times": {"this_property": ["Our DFT code, r²SCAN single point with density of states (7 atoms, 320 k-points, 1,960-point k-mesh for the density of states): 46 s on 4 vCPUs (Intel Xeon)."]}}